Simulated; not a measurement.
{"formula": "Y2FeCo3Si4", "space_group": "P-4m2", "property": "electric field gradients and quadrupole couplings", "method": {"name": "r²SCAN", "program": "dft", "known_error": "In our tests on 74 crystals, 83 quadrupole couplings of various elements lay typically 10% from the measured ones, and within 25% four times in five, though small ones can be far off."}, "notes": ["The gradients are for atoms at rest. Vzz is the tensor's principal value of largest size. A coupling is the size of eQVzz/h, for the isotope's tabulated quadrupole moment Q (Stone, IAEA, INDC(NDS)-0833, 2021). A site's number counts its element's sites in the structure's order.", "The remaining notes are on the crystal's structure and ground state.", "r²SCAN puts the magnetic metals Cr, Fe and Co too low in energy beside many of their compounds, so one that has been made can seem unstable, most of all where that element is among its competing phases."], "caution": "Some of these results are doubtful; see the notes after them.", "values": {"sites": {"Y": {"Vzz_1e21_V_per_m2": -3.51, "asymmetry": 0.17}, "Fe": {"Vzz_1e21_V_per_m2": -0.9, "asymmetry": 0.0}, "Co1": {"Vzz_1e21_V_per_m2": -0.72, "asymmetry": 0.0, "Vzz_axis": "along c", "isotope": "59Co", "quadrupole_coupling_size_MHz": 7.26, "highest_NQR_line_MHz": 1.56}, "Co2": {"Vzz_1e21_V_per_m2": -4.23, "asymmetry": 0.0, "Vzz_axis": "along c", "isotope": "59Co", "quadrupole_coupling_size_MHz": 43.0, "highest_NQR_line_MHz": 9.21}, "Co3": {"Vzz_1e21_V_per_m2": -4.41, "asymmetry": 0.0, "Vzz_axis": "along c", "isotope": "59Co", "quadrupole_coupling_size_MHz": 44.7, "highest_NQR_line_MHz": 9.59}, "Si1": {"Vzz_1e21_V_per_m2": 1.94, "asymmetry": 0.01}, "Si2": {"Vzz_1e21_V_per_m2": 2.86, "asymmetry": 0.34}}}, "structure": {"cell": {"a": 3.881, "c": 9.635}, "sites": [["Y", "2g", 0, 0.5, 0.2472], ["Fe", "1a", 0, 0, 0], ["Co", "1b", 0.5, 0.5, 0], ["Co", "1c", 0.5, 0.5, 0.5], ["Co", "1d", 0, 0, 0.5], ["Si", "2g", 0, 0.5, 0.6205], ["Si", "2g", 0, 0.5, 0.8836]], "relaxed_in": "r²SCAN", "starting_structure": "a guess, made by putting other elements into another crystal's structure, and relaxing or resizing it with learned potentials"}, "ground_state": {"method": "r²SCAN", "program": "dft", "energy_above_hull_meV_per_atom": 10, "magnetic_order": "none"}, "notes_on_the_results": {"notes": ["By Löwdin's projections, Co1's d orbitals hold 8.03 electrons, and dxy + dx²−y² − (dxz + dyz)/2 − dz² is −0.14, with z along the axis of Vzz; Co2's d orbitals hold 8.01 electrons, and dxy + dx²−y² − (dxz + dyz)/2 − dz² is −0.16, with z along the axis of Vzz; Co3's d orbitals hold 8.01 electrons, and dxy + dx²−y² − (dxz + dyz)/2 − dz² is −0.16, with z along the axis of Vzz. These counts move charge from anions to cations, so they compare only between sites with like neighbours, and to about 0.03 electron. A positive imbalance makes Vzz more positive, but uneven p orbitals, which aren't counted, often outweigh it.", "At Y, Fe, Si1 and Si2, a coarser mesh of k-points may change the gradient by up to a quarter, or by 0.04 × 10²¹ V/m² where it is small."]}, "run_times": {"this_property": ["r²SCAN single point with electric field gradients (10 atoms, 2,700 k-points): 34 s on 16 vCPUs (AMD EPYC).", "r²SCAN single point with electric field gradients (10 atoms, 1,280 k-points): 64 s on 4 vCPUs (AMD EPYC).", "r²SCAN single point (10 atoms, 588 k-points): 41 s on 4 vCPUs (AMD EPYC).", "Together these used 16 vCPU-minutes."]}}